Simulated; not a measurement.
{"material": "amorphous Ga₀.₇Zr₀.₃O₁.₆₅ on Si", "family": "amorphous insulators on silicon, germanium and other cubic channels", "design": {"channel": "Si", "host": "Ga", "guest": "Zr", "share": 0.3, "nitrogen": 0}, "what": "one cell of amorphous Ga₀.₇Zr₀.₃O₁.₆₅", "formula": "Ga30Zr13O71", "method": "Quenched from the melt with the learned potential PET-MAD, which also gave the vibrations, and relaxed with its cell in r²SCAN (our DFT code). The gap with vibrations is from one snapshot, so its difference from the gap at rest is noisy. A gap is at Γ. It passes over one filled level for every 20 anions, and up to as many empty ones that are spread over fewer than ten atoms. The optical permittivity is from r²SCAN in VASP.", "check_against_measurements": {"summary": "This method failed its check, against internal photoemission from one group on 12 channels and photoemission from seven groups on silicon. Between channels, a change in the insulator's conduction edge over the channel's valence edge was 0.68 eV off (root mean square), where 0.5 was allowed and predicting no change gives 0.70. A change of insulator was 0.69 eV off for electrons, against 0.64, and 0.87 for holes, against 0.92. Without silica, both were about twice as far off as predicting no change. Against internal photoemission, the conduction edges of insulators other than silica lay 0.5 eV too low on silicon, on average, and 0.5 eV too high on germanium. Barriers for holes were 0.7 eV too high on average, and Al₂O₃'s and HfO₂'s on silicon 0.9 to 2.3 eV too high. Nine of the alloy channels weren't compared, SiGe among them. The channel's gap, which the barrier for electrons subtracts, is unchecked, as are the density, the permittivity and the bonds.", "properties": {}}, "caveats": ["By our own rule, a cell is partly crystallised if its cations' strongest Bragg peak is over half a perfect crystal's. Glassy ones have 0.15 to 0.4 of it, and some lie between.", "The hybrid's gaps of these glasses can miss those of real films by about 2 eV either way. Silica's is 9.9 eV against a measured 8.9 (Afanas'ev and Stesmans, 2000)."], "quench_ps": 14.7, "partly_crystallised": false, "density_g_cm3": 5.359, "optical_permittivity_zz": 3.921, "gap_ev": {"r2scan": 3.48, "hse06": 4.591, "dielectric_dependent_pbe0": 5.384, "dielectric_dependent_pbe0_with_vibrations": 5.099}, "cations": {"Ga": {"anions_around": 4.7, "median_bond_angstrom": 1.901}, "Zr": {"anions_around": 6.769, "median_bond_angstrom": 2.133}}, "largest_force_left_ev_angstrom": 0.041, "structure_from_learned_potential": {"lattice_angstrom": [[11.129, 0.0, 0.0], [0.0, 11.129, 0.0], [0.0, 0.0, 11.129]], "sites_fractional": [["O", 0.1446, 0.583, 0.8335], ["Ga", 0.2111, 0.9633, 0.8611], ["O", 0.8227, 0.817, 0.8756], ["O", 0.5362, 0.142, 0.8953], ["Ga", 0.1342, 0.9372, 0.3921], ["O", 0.545, 0.5334, 0.6324], ["Zr", 0.4249, 0.9293, 0.2848], ["Zr", 0.6211, 0.8809, 0.5642], ["Ga", 0.2908, 0.5634, 0.7585], ["O", 0.2968, 0.6369, 0.0596], ["O", 0.4888, 0.7919, 0.4656], ["Ga", 0.542, 0.684, 0.3496], ["O", 0.9619, 0.7301, 0.6979], ["Zr", 0.1235, 0.2513, 0.9932], ["O", 0.0146, 0.9654, 0.105], ["Zr", 0.9518, 0.1214, 0.1921], ["Ga", 0.8202, 0.6266, 0.4849], ["Ga", 0.7506, 0.8195, 0.2508], ["O", 0.2475, 0.1459, 0.4495], ["Zr", 0.8933, 0.9734, 0.9584], ["O", 0.0413, 0.9406, 0.8287], ["O", 0.7804, 0.0561, 0.1], ["O", 0.0162, 0.6949, 0.0529], ["O", 0.3835, 0.2854, 0.9963], ["O", 0.4216, 0.9122, 0.0989], ["Zr", 0.4004, 0.0933, 0.0321], ["O", 0.401, 0.7436, 0.2538], ["O", 0.0323, 0.4535, 0.6396], ["Zr", 0.8908, 0.0507, 0.4924], ["O", 0.389, 0.9714, 0.8797], ["O", 0.0738, 0.3113, 0.8422], ["Ga", 0.4807, 0.0434, 0.7587], ["O", 0.6336, 0.5018, 0.8332], ["O", 0.4625, 0.9146, 0.6479], ["O", 0.9697, 0.1584, 0.0086], ["O", 0.0818, 0.2583, 0.192], ["O", 0.9324, 0.2448, 0.4434], ["Ga", 0.5447, 0.6425, 0.7754], ["Zr", 0.1439, 0.5393, 0.5093], ["O", 0.343, 0.3386, 0.2573], ["O", 0.6367, 0.6924, 0.2136], ["Ga", 0.8093, 0.7829, 0.7157], ["Ga", 0.6924, 0.4482, 0.6702], ["O", 0.8127, 0.2315, 0.2322], ["Ga", 0.999, 0.8174, 0.1683], ["Ga", 0.9721, 0.5971, 0.3036], ["Zr", 0.565, 0.2092, 0.5397], ["O", 0.4325, 0.3154, 0.4802], ["O", 0.0342, 0.9283, 0.5279], ["O", 0.4958, 0.4845, 0.1103], ["O", 0.4972, 0.093, 0.3934], ["Ga", 0.8542, 0.6896, 0.987], ["O", 0.8366, 0.5079, 0.3501], ["O", 0.8003, 0.5751, 0.6382], ["Ga", 0.7476, 0.1799, 0.7393], ["Ga", 0.6814, 0.1513, 0.0018], ["O", 0.3909, 0.6934, 0.731], ["O", 0.8243, 0.8272, 0.0916], ["O", 0.2193, 0.0992, 0.9636], ["Ga", 0.0993, 0.2286, 0.4462], ["Ga", 0.9902, 0.572, 0.7461], ["O", 0.603, 0.2866, 0.7195], ["Ga", 0.4974, 0.4058, 0.2608], ["Ga", 0.2485, 0.6907, 0.2835], ["O", 0.4968, 0.5274, 0.3771], ["O", 0.3394, 0.0835, 0.2175], ["O", 0.0474, 0.0746, 0.356], ["O", 0.1908, 0.419, 0.068], ["O", 0.3882, 0.4763, 0.8646], ["O", 0.9027, 0.743, 0.2819], ["Zr", 0.5184, 0.3343, 0.8781], ["O", 0.7702, 0.0851, 0.8721], ["Ga", 0.2523, 0.1207, 0.6173], ["Ga", 0.365, 0.1951, 0.3459], ["O", 0.6886, 0.3578, 0.5282], ["O", 0.6788, 0.3194, 0.9747], ["O", 0.6128, 0.2992, 0.3054], ["O", 0.8346, 0.9908, 0.3168], ["O", 0.8037, 0.9094, 0.5949], ["Ga", 0.0724, 0.8564, 0.6757], ["O", 0.2898, 0.4817, 0.6147], ["Ga", 0.3433, 0.4691, 0.0287], ["Ga", 0.3867, 0.7866, 0.9969], ["O", 0.1382, 0.819, 0.2688], ["Ga", 0.5977, 0.6157, 0.0731], ["O", 0.1425, 0.3855, 0.405], ["Ga", 0.7777, 0.4463, 0.9115], ["O", 0.7199, 0.1385, 0.4509], ["O", 0.6264, 0.065, 0.6587], ["O", 0.8999, 0.5578, 0.8811], ["O", 0.5237, 0.7008, 0.9475], ["Ga", 0.9885, 0.2927, 0.7031], ["O", 0.1299, 0.563, 0.2626], ["O", 0.707, 0.7371, 0.4344], ["Ga", 0.4352, 0.474, 0.5272], ["O", 0.8861, 0.1546, 0.6535], ["O", 0.9909, 0.6309, 0.4685], ["O", 0.4008, 0.1626, 0.6706], ["O", 0.2785, 0.6482, 0.4429], ["Zr", 0.3322, 0.8034, 0.5789], ["O", 0.1114, 0.2091, 0.6153], ["O", 0.2924, 0.9105, 0.4262], ["Ga", 0.1563, 0.6694, 0.9734], ["O", 0.6131, 0.9208, 0.2864], ["O", 0.5613, 0.1314, 0.1242], ["Ga", 0.1783, 0.3908, 0.2355], ["O", 0.1765, 0.7275, 0.6304], ["O", 0.2326, 0.8133, 0.9335], ["O", 0.2268, 0.9622, 0.6817], ["Zr", 0.6728, 0.1007, 0.2687], ["O", 0.8217, 0.348, 0.7674], ["O", 0.7511, 0.5653, 0.04], ["Zr", 0.7885, 0.3337, 0.3803], ["O", 0.6438, 0.763, 0.7025]]}, "structure_after_r2scan": {"lattice_angstrom": [[11.339, 0.051, 0.0], [0.051, 10.784, -0.037], [0.0, -0.037, 11.185]], "sites_fractional": [["O", 0.1562, 0.5846, 0.8441], ["Ga", 0.2059, 0.9615, 0.8639], ["O", 0.826, 0.8085, 0.8683], ["O", 0.5348, 0.1418, 0.8945], ["Ga", 0.1365, 0.9284, 0.3946], ["O", 0.5267, 0.5397, 0.6323], ["Zr", 0.4242, 0.9353, 0.2856], ["Zr", 0.6231, 0.8835, 0.5674], ["Ga", 0.2971, 0.5635, 0.7637], ["O", 0.2881, 0.6238, 0.0949], ["O", 0.4923, 0.7839, 0.4789], ["Ga", 0.5534, 0.6915, 0.3482], ["O", 0.9713, 0.7201, 0.7031], ["Zr", 0.1098, 0.2493, 0.9903], ["O", 0.0124, 0.9615, 0.105], ["Zr", 0.947, 0.1192, 0.1932], ["Ga", 0.8219, 0.6347, 0.4786], ["Ga", 0.7563, 0.8242, 0.2449], ["O", 0.2465, 0.1475, 0.4526], ["Zr", 0.8884, 0.9665, 0.9584], ["O", 0.0438, 0.9351, 0.8313], ["O", 0.776, 0.0544, 0.0997], ["O", 0.0195, 0.6936, 0.0489], ["O", 0.3968, 0.291, 0.0017], ["O", 0.4258, 0.9186, 0.1013], ["Zr", 0.4002, 0.1017, 0.0375], ["O", 0.4101, 0.7475, 0.2647], ["O", 0.0308, 0.4527, 0.6417], ["Zr", 0.8885, 0.0415, 0.4923], ["O", 0.3906, 0.9689, 0.8803], ["O", 0.0601, 0.3115, 0.8402], ["Ga", 0.4809, 0.0507, 0.7593], ["O", 0.6346, 0.5096, 0.8255], ["O", 0.4618, 0.9243, 0.648], ["O", 0.9605, 0.1554, 0.01], ["O", 0.073, 0.2572, 0.19], ["O", 0.9293, 0.2411, 0.4451], ["Ga", 0.5397, 0.6518, 0.7747], ["Zr", 0.1419, 0.5412, 0.5158], ["O", 0.3426, 0.3532, 0.2581], ["O", 0.6445, 0.6949, 0.2102], ["Ga", 0.8112, 0.7607, 0.7107], ["Ga", 0.6778, 0.4604, 0.663], ["O", 0.8095, 0.2347, 0.2325], ["Ga", 0.0121, 0.8112, 0.171], ["Ga", 0.9728, 0.5909, 0.3052], ["Zr", 0.5632, 0.2162, 0.5353], ["O", 0.4279, 0.3237, 0.4786], ["O", 0.0352, 0.9233, 0.5288], ["O", 0.5014, 0.4874, 0.1114], ["O", 0.4912, 0.0938, 0.398], ["Ga", 0.8578, 0.6852, 0.9865], ["O", 0.8357, 0.508, 0.3517], ["O", 0.7859, 0.5924, 0.632], ["Ga", 0.7459, 0.1793, 0.7363], ["Ga", 0.6791, 0.1489, 0.9992], ["O", 0.3849, 0.7063, 0.7422], ["O", 0.822, 0.8261, 0.0847], ["O", 0.2214, 0.1041, 0.9608], ["Ga", 0.0951, 0.2229, 0.4467], ["Ga", 0.0106, 0.5648, 0.7641], ["O", 0.5986, 0.2914, 0.7156], ["Ga", 0.5019, 0.4098, 0.2611], ["Ga", 0.2627, 0.6718, 0.2654], ["O", 0.5198, 0.5291, 0.378], ["O", 0.3391, 0.096, 0.2187], ["O", 0.0466, 0.0674, 0.3546], ["O", 0.1928, 0.405, 0.0641], ["O", 0.3915, 0.4848, 0.8758], ["O", 0.9066, 0.7416, 0.2753], ["Zr", 0.5208, 0.3408, 0.8743], ["O", 0.7679, 0.0822, 0.8702], ["Ga", 0.2515, 0.1257, 0.6204], ["Ga", 0.3623, 0.2065, 0.3537], ["O", 0.6854, 0.3636, 0.5271], ["O", 0.6773, 0.3206, 0.9684], ["O", 0.6094, 0.2934, 0.3125], ["O", 0.8323, 0.986, 0.3127], ["O", 0.8061, 0.898, 0.5926], ["Ga", 0.0742, 0.8504, 0.6754], ["O", 0.2841, 0.4821, 0.622], ["Ga", 0.3463, 0.4599, 0.0407], ["Ga", 0.4025, 0.8182, 0.9705], ["O", 0.1479, 0.8081, 0.2698], ["Ga", 0.5996, 0.6207, 0.0714], ["O", 0.1366, 0.3826, 0.4055], ["Ga", 0.7762, 0.4447, 0.9031], ["O", 0.7171, 0.1342, 0.4505], ["O", 0.6263, 0.0688, 0.6567], ["O", 0.9057, 0.5482, 0.8838], ["O", 0.5246, 0.7077, 0.9461], ["Ga", 0.9812, 0.2885, 0.6992], ["O", 0.1202, 0.5565, 0.2534], ["O", 0.7085, 0.7464, 0.4279], ["Ga", 0.4184, 0.4944, 0.5122], ["O", 0.8825, 0.1466, 0.6515], ["O", 0.9893, 0.6321, 0.4675], ["O", 0.3949, 0.1716, 0.6776], ["O", 0.2915, 0.6045, 0.4242], ["Zr", 0.3389, 0.8102, 0.5819], ["O", 0.1051, 0.2025, 0.6152], ["O", 0.293, 0.9073, 0.4287], ["Ga", 0.1666, 0.6653, 0.9901], ["O", 0.6089, 0.9221, 0.2846], ["O", 0.5619, 0.1354, 0.1225], ["Ga", 0.1729, 0.3882, 0.2349], ["O", 0.1813, 0.7234, 0.6123], ["O", 0.2398, 0.8117, 0.9461], ["O", 0.2273, 0.96, 0.6862], ["Zr", 0.6699, 0.1018, 0.266], ["O", 0.8167, 0.3473, 0.7596], ["O", 0.748, 0.5645, 0.0312], ["Zr", 0.7873, 0.3316, 0.3834], ["O", 0.6405, 0.772, 0.7088]]}, "run_times": ["r²SCAN and HSE06 on the channel's crystal in our DFT code (8 atoms): 26 s on 16 vCPUs (Intel Xeon).", "melt, quench and vibrations of the glass with PET-MAD, 6 runs (114 atoms): 2,698 to 2,878 s each on 4 vCPUs (AMD EPYC).", "r²SCAN relaxation of the glass in our DFT code, 6 runs (114 atoms): 90 to 799 s each on 16 vCPUs (AMD EPYC, Intel Xeon).", "levels of the glass in our DFT code, once with HSE06 and twice with dielectric-dependent PBE0, 6 runs (114 atoms): 331 to 737 s each on 16 vCPUs (AMD EPYC, Intel Xeon).", "melt and quench of the insulator on the channel with PET-MAD, 10 runs (226 atoms): 751 to 1,454 s each on 16 vCPUs (AMD EPYC, Intel Xeon).", "r²SCAN relaxation of the stack in our DFT code, 10 runs (226 atoms): 210 to 406 s each on 16 vCPUs (AMD EPYC, Intel Xeon)."]}